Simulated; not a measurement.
{"formula": "Hf3CuAl3Si2", "space_group": "P-62m", "property": "relaxed structure and formation energy", "method": {"name": "r²SCAN", "program": "dft", "known_error": "On alloys and other crystals with few anions or none in our tests, it missed measured formation enthalpies by 0.05 eV per atom and volumes by 1.5% on average. Its competing phases and elements may have used any of our builds. Put on one zero, their energies agreed within 0.13 meV per atom in nine of ten, but about one magnetic run in fifty ended in another state."}, "notes": ["A learned potential took the relaxation's first steps, and DFT finished it. No distortion of lower symmetry was looked for, except any that an order of spins or orbitals brings, so the crystal may be unstable against one.", "The values with spin–orbit coupling rest on a further run, with no atom moved. All the others leave it out.", "The hull is built from a list of measured and predicted phases of these elements, in the same method. Most of those were relaxed by a learned potential and then loosely by DFT, which in a few left the potential's cell as it was.", "In our tests the cohesive energies of 22 transition metals missed by 0.4 eV per atom on average, and a compound carries its elements' errors in proportion.", "The states at the Fermi level are averaged over about 0.1 eV.", "The formation energy is relative to hcp Hf, fcc Cu, fcc Al and diamond Si.", "Our list of phases has no other structure of this formula, so none was compared."], "values": {"formation_energy_eV_per_atom": -0.571, "energy_above_hull_meV_per_atom": 42, "cohesive_energy_eV_per_atom": 5.36, "band_gap_eV": 0.0, "states_at_fermi_level_per_eV_per_atom": 0.2, "unenhanced_sommerfeld_coefficient_mJ_per_K2_per_mol_of_atoms": 0.46, "density_g_per_cm3": 8.44, "volume_Å3_per_atom": 16.1, "magnetic_order": "none", "formation_energy_with_spin_orbit_eV_per_atom": -0.574, "band_gap_with_spin_orbit_eV": 0.0, "states_at_fermi_level_with_spin_orbit_per_eV_per_atom": 0.15, "dimensions_of_bonding": 3, "is_polar": false, "nearest_neighbours_Å": {"Cu–Al": 2.5, "Al–Si": 2.57, "Hf–Cu": 2.65}, "neighbours": {"Hf": "1 Cu at 2.65 Å, 4 Si at 2.78 Å, 6 Al (4 at 2.98 and 2 at 3.03 Å) and 4 Hf at 3.55 Å", "Cu": "6 Al at 2.50 Å and 3 Hf at 2.65 Å", "Al": "2 Cu at 2.50 Å, 2 Si at 2.57 Å, 2 Al at 2.86 Å and 6 Hf (4 at 2.98 and 2 at 3.03 Å)", "Si": "3 Al at 2.57 Å and 6 Hf at 2.78 Å"}, "shortest_distances_of_other_pairs_Å": {"Cu–Cu": 3.74, "Si–Si": 3.74}, "lowest_mixture_of_other_formulas": [{"formula": "HfSi", "space_group": "Pnma", "share_of_atoms": 0.444, "formation_energy_eV_per_atom": -0.857, "structure_is_from": "the Materials Project"}, {"formula": "HfCu6Al6", "space_group": "Immm", "share_of_atoms": 0.241, "formation_energy_eV_per_atom": -0.34, "structure_is_from": "Alexandria"}, {"formula": "HfAl2", "space_group": "P6_3/mmc", "share_of_atoms": 0.167, "formation_energy_eV_per_atom": -0.512, "structure_is_from": "the Materials Project"}, {"formula": "HfAl3", "space_group": "I4/mmm", "share_of_atoms": 0.148, "formation_energy_eV_per_atom": -0.439, "structure_is_from": "the Materials Project"}], "energy_above_that_mixture_meV_per_atom": 42}, "structure": {"cell": {"a": 6.687, "c": 3.741}, "sites": [["Hf", "3f", 0.3959, 0, 0], ["Cu", "1a", 0, 0, 0], ["Al", "3g", 0.7527, 0, 0.5], ["Si", "2d", "1/3", "2/3", 0.5]], "relaxed_in": "r²SCAN", "before_relaxation": {"source": "a calculated one from the Alexandria database", "space_group": "P-62m", "cell": {"a": 6.731, "c": 3.756}, "sites": [["Hf", "3f", 0.3951, 0, 0], ["Cu", "1a", 0, 0, 0], ["Al", "3g", 0.7513, 0, 0.5], ["Si", "2d", "1/3", "2/3", 0.5]]}}, "notes_on_the_results": {"notes": ["No lower state came from starting with parallel spins.", "Its electrons could fill whole bands, but these overlap the next by at least 0.84 eV."]}, "run_times": {"relaxation_and_ground_state": ["The learned potential PET-MAD, first guess at the structure, which DFT may not use (9 atoms): 11 s on 4 vCPUs (AMD EPYC).", "r²SCAN single point, 5 runs (9 atoms): from 10 s (270 k-points, light settings) to 22 s (96 k-points, spin-polarised) on 4 vCPUs (AMD EPYC), summing to 81 s.", "r²SCAN relaxation (9 atoms, 360 k-points, 5 steps): 22 s on 4 vCPUs (AMD EPYC).", "r²SCAN single point with band energies (9 atoms, 396 k-points, bands at 148 k-points): 10 s on 16 vCPUs (AMD EPYC).", "r²SCAN single point with density of states (9 atoms, 200 k-points, 1,600-point k-mesh for the density of states): 18 s on 4 vCPUs (AMD EPYC).", "r²SCAN+SOC single point with density of states (9 atoms, 200 k-points, 1,600-point k-mesh for the density of states): 21 s on 16 vCPUs (AMD EPYC).", "Together these used 17 vCPU-minutes."]}}